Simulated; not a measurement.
{"formula": "Nb5Ga3", "space_group": "I4/mcm", "property": "surface energy and work function", "of": {"face": "(1 0 0)", "termination": "Nb, with Ga at 1.18 Å beneath it as cut"}, "method": {"name": "r²SCAN on a slab", "program": "dft", "known_error": "In our r²SCAN tests, work functions were 0.2 eV too low on average and up to 0.7 (37 faces of 16 crystals), and five elements' mean surface energies within 21% of measurement; compounds' are untested."}, "notes": ["The surface stress is rough: in our test on one face of a metal, it went from 0.8 to 1.9 N/m with the mesh and the thickness.", "The cut isn't flat, but goes round some atoms.", "The cut breaks 30.7 Nb–Ga (2.72 to 2.73 Å) and 30.7 Nb–Nb (3.29 to 3.41 Å) bonds per nm², for the two new faces together.", "The slab is bare and stoichiometric. A learned potential (PET-OMat) chose its cut and starting positions, from which r²SCAN relaxed it. A reconstruction may have been missed, and no other thickness was tried."], "structure": {"cell": {"a": 10.318, "c": 5.053}, "sites": [["Nb", "4b", 0, 0.5, 0.25], ["Nb", "16k", 0.0759, 0.2207, 0], ["Ga", "4a", 0, 0, 0.25], ["Ga", "8h", 0.1652, 0.6652, 0]], "relaxed_in": "r²SCAN", "starting_structure": "a calculated one from the Materials Project", "slab": {"atoms": 32, "thickness_A": 10.3, "surface_cell": {"a": 5.05, "b": 10.32, "gamma": 90.0}}}, "values": {"surface_energy_J_per_m2": 2.49, "work_function_eV": 3.53, "tensile_surface_stress_averaged_over_directions_N_per_m": 1.9, "outer_atoms_move_out_from_slab_middle_A": {"Nb": -0.32}}, "ground_state": {"method": "r²SCAN", "program": "dft", "energy_above_hull_meV_per_atom": 10, "magnetic_order": "none"}, "run_times": {"this_property": ["The learned potential PET-OMat, first guess at the structure, which DFT may not use (16 atoms): 8 s on 4 vCPUs (AMD EPYC).", "The learned potential PET-OMat, screening and relaxations of candidate slabs, 3 runs (at most 112 atoms): from 55 s (1 face) to 4.4 min (12 faces) on 16 vCPUs (AMD EPYC), summing to 6.3 min.", "r²SCAN relaxation in a fixed cell (48 atoms, 25 k-points, cell with vacuum, 7 steps): 78 s on 16 vCPUs (AMD EPYC).", "r²SCAN single point (48 atoms, 49 k-points, cell with vacuum): 87 s on 16 vCPUs (AMD EPYC).", "r²SCAN single point (16 atoms, 735 k-points): 69 s on 4 vCPUs (AMD EPYC).", "r²SCAN relaxation in a fixed cell, 3 runs (cell with vacuum): from 39 s (32 atoms, 32 k-points, 5 steps) to 80 s (64 atoms, 24 k-points, 6 steps) on 16 vCPUs (Intel Xeon), summing to 3.1 min.", "r²SCAN single point, 6 runs: from 38 s (32 atoms, 66 k-points, cell with vacuum) to 91 s (16 atoms, 858 k-points) on 16 vCPUs (Intel Xeon), summing to 6.7 min.", "Together these used 5.1 vCPU-hours.", "These runs were for 4 cuts of its faces together."]}}